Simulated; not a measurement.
{"formula": "Ga2AlN3", "space_group": "Imm2", "property": "point defect", "of": {"defect": "Ni on Ga's site"}, "method": {"name": "r²SCAN supercell at one k-point, searched from several starting structures in PBEsol, corrected for its size, and set against HSE06's band edges", "program": "VASP 6.6.1, with our DFT code for the band edges and the permittivity, and pydefect 0.10.1 for the correction", "known_error": "Twenty-nine levels of Ti to Cu, nearly all in tetrahedral semiconductors, were 0.2 eV from measured ones on average, but both in gaps of over 3.5 eV were 0.8 too high; formation energies were 0.5 eV off for Schottky and Frenkel pairs, nearly all in halides, and a like calculation of neutral oxygen vacancies was 0.8 eV off."}, "notes": ["N₂ is taken as no richer than at 1000 K and 1 bar, and all else is at 0 K.", "The remaining notes are on the crystal's structure and ground state.", "The gap in r²SCAN is typically 20 to 30% too narrow, by our tests."], "caution": "Some of these results are doubtful; see the notes after them.", "structure": {"cell": {"a": 3.151, "b": 9.453, "c": 4.451}, "sites": [["Ga", "4d", 0, 0.3341, 0], ["Al", "2a", 0, 0, 0.0011], ["N", "2b", 0, 0.5, 0.7377], ["N", "4d", 0, 0.1627, 0.7565]], "relaxed_in": "r²SCAN", "starting_structure": "a calculated one from the Alexandria database"}, "values": {"host_band_gap_eV": 3.77, "stable_charges": [2, 1, 0, -1], "transition_levels": [{"charges": "+2/+1", "above_valence_band_eV": 0.06, "below_conduction_band_eV": 3.7}, {"charges": "+1/0", "above_valence_band_eV": 0.56, "below_conduction_band_eV": 3.2}, {"charges": "0/-1", "above_valence_band_eV": 2.31, "below_conduction_band_eV": 1.45}], "formation_energy_with_fermi_level_at_valence_band_top_eV": {"+3": 2.88, "+2": 2.63, "+1": 2.69, "0": 3.26, "-1": 5.57, "-2": 9.8}, "formation_energy_with_fermi_level_in_mid_gap_eV": 3.26, "growth_for_these_energies": {"favours_the_defect": "most", "chemical_potentials_from_elements_at_0_K_eV": {"Ni": -0.65, "Ga": -0.28}, "in_equilibrium_with": ["the phases into which the crystal would decompose, in its place", "N₂ gas at 1000 K and 1 bar", "solid GaN from the Materials Project", "solid Ni₂Ga₃ from the Materials Project"]}, "unpaired_electrons": {"+2": 1, "+1": 2, "0": 3, "-1": 2}, "capture_of_a_carrier": {"charge_before": -1, "captures": "hole", "zero_phonon_line_eV": 2.31, "relaxation_energy_eV": 0.43, "mean_phonon_energy_meV": 72, "huang_rhys_factor": 6.0, "classical_barrier_to_nonradiative_capture_eV": 2.04, "emission_peak_if_radiative_eV": 1.88, "emission_width_at_300_K_eV": 0.44}}, "ground_state": {"method": "r²SCAN", "program": "our DFT code", "energy_above_hull_meV_per_atom": 13, "magnetic_order": "none"}, "notes_on_the_results": {"notes": ["Charges from +3 to −3 were calculated, in a supercell of 72 atoms whose images lie 9.5 Å apart. There, at one mean-value k-point, away from Γ, VASP relaxed 34 defect structures with PBEsol, and then, with r²SCAN, the best at each charge that the defect held. A relaxation stops, often at its first step in the second functional, once it is predicted to gain under 4 meV more in the first or 8 meV in the second, and that gain is counted. One that runs out of steps may have up to 50 meV left. The size correction (after Kumagai and Oba) uses a static permittivity of 9.2.", "Aligned by the mean electrostatic potential, HSE06's valence-band top lies 0.60 eV below r²SCAN's, and its conduction-band bottom 0.22 eV above r²SCAN's, whose gap is 2.95 eV with the supercell's settings. Unless it is said below, a deep level stays put while those edges move, so its depth changes by that edge's shift.", "At a charge of −1, with two unpaired electrons and 84% of the atoms' spin on one Ni, it has 4 N at 2.00 Å, where Ga had 4 N at 1.95 Å. At a charge of 0, with three unpaired electrons and 67% of the atoms' spin on one Ni, it has 4 N at 1.94 Å, where Ga had 4 N at 1.95 Å. At a charge of +1, with two unpaired electrons and 69% of the atoms' spin on one Ni, it has 4 N at 1.89 to 1.93 Å, where Ga had 4 N at 1.95 Å. At a charge of +2, with one unpaired electron and 68% of the atoms' spin on one Ni, it has 4 N at 1.86 to 1.89 Å, where Ga had 4 N at 1.95 Å.", "These energies put the crystal 13 meV per atom above its competing phases of other formulas, which is within the functional's error, so it is taken as level with them, which narrows the chemical potentials' range or fixes them.", "At a charge of −1 the defect can capture a hole from the valence-band top, which frees 2.31 eV. The atoms then move, by 1.0 amu^½ Å in mass-weighted distance, and give 0.43 eV to phonons, so the emission peaks at 1.88 eV. Of that relaxation, 0.17 eV is the correction for the cell's size, mostly for the ions' polarisation beyond it. The motion and its forces are only those within the cell. By the forces that set off that motion, the phonons' mean energy is 72 meV, and so the Huang–Rhys factor is 6.0. That makes the band 0.42 eV wide at half its height in the cold, and 0.44 eV at 300 K. The two states' parabolas cross 2.0 eV up, which is the classical barrier to capture without light. Any error in HSE06's gap passes into these energies. Stiff modes rule the phonons' mean energy, so the Huang–Rhys factor is a lower bound. This isn't the light of a transition within Ni's own d or f shells, which wasn't calculated. In our tests in GaN, this method's emission peaks were 0.15 to 0.9 eV too low.", "Where Ni has a partly filled d or f shell, its levels are less sure, since r²SCAN misplaces such a shell. That near the valence-band top, and at so high a charge, (+2/+1) may not lie in the gap at all, given the error of the correction for the cell's size.", "With the Fermi level at the valence-band top, the formation energy is 15.05 eV at a charge of −3. By these runs that charge is never stable, and in a larger cell the defect may not keep it.", "At a charge of +3, where it isn't stable, the last carriers may be the band's own, which only so small a cell holds near the defect. The level (+2/+1) lies inside r²SCAN's own valence band, and would leave the gap if it moved with that edge to HSE06's. The level (+1/0) lies inside r²SCAN's own valence band, and would leave the gap if it moved with that edge to HSE06's. Only the nearest neighbours are listed, so longer bonds may be left out. HSE06 often makes so wide a gap too narrow, by a few tenths of an eV or, in the widest, by over 2 eV, so levels may lie further from one edge or both than is given, and one just inside the true gap may be missed. The edges' error also passes into the formation energies of charged states, and of those with a shallow or localised carrier."]}, "run_times": {"this_property": ["Our DFT code, r²SCAN single point (6 atoms, 135 k-points): 6 s on 4 vCPUs (Intel Xeon Platinum 8488C).", "Our DFT code, HSE06 single point (6 atoms, 135 k-points): 12 s on 16 vCPUs (AMD EPYC).", "Our DFT code, r²SCAN single point with band energies (6 atoms, 243 k-points, bands at 4 k-points): 9 s on 4 vCPUs (Intel Xeon Platinum 8175M).", "Our DFT code, r²SCAN DFPT Γ-point phonons, permittivity and Born charges with their ground state (6 atoms, 240 k-points, further k-points of its own for the field's response): 40 s on 4 vCPUs (Intel Xeon 6975P-C).", "pydefect, finite-size charge corrections, 39 runs: 2 to 3 s each on 4 vCPUs, summing to 85 s.", "Its runs, timed or not, include those on the perfect crystal, and any on an element, but not those behind its hull of competing phases."]}}